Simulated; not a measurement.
{"property": "energy of a planar fault", "host": "NiGa", "host_structure": "B2", "fault": "antiphase boundary on (1 1 2), with a shift of 1/2[1 1 -1]", "series": ["The antiphase boundary on (1 1 2), with a shift of 1/2[1 1 -1] in B2 crystals", "Planar faults in B2 NiGa"], "definition": "The energy is the excess over the perfect crystal, for each unit of the fault's area.", "method": "r²SCAN, with plane waves and PAW, in a periodic cell with no vacuum. The learned potential PET-MAD relaxed 4 shaken starts, and 4 in cells doubled in the plane. r²SCAN relaxed the ideal structure and the potential's lowest, with the atoms and the cell's third vector free. No atom was added or removed. ", "known_errors": "This method missed its check against measurements. On 15 faults in eight ordered metals the median error was 41% (57 mJ/m²), 13 were too high, seven of them twofold or more, and only 52 of 75 pairs were in the right order. Cells half as long again moved 14 faults' energies by 1.2 mJ/m² (0.5%) on average, and at most by 9 (2.5%). A search with about three times the starts changed none of 19 boundaries drawn at random. A metal's expansion is an estimate, corrected by the finer mesh's stress and a guessed stiffness, and can differ by 0.05 Å from its relaxed structure's.", "fault_energy_mJ_per_m2": null, "no_result": "It isn't stable in r²SCAN in this cell: it slid to another structure, or to the perfect crystal.", "starts_on_the_coarser_mesh_r2SCAN": [{"start": "the ideal structure", "atoms": 40, "energy_mJ_per_m2": 348, "sideways_move_from_the_ideal_ang": 2.35, "ended": "as another structure"}, {"start": "the potential's lowest", "atoms": 40, "energy_mJ_per_m2": 348, "sideways_move_from_the_ideal_ang": 2.35, "ended": "as another structure"}], "perfect_crystal_r2SCAN": {"space_group": "Pm-3m (221)", "unstrained_cell_to_which_the_indices_refer": {"a_ang": 2.878, "b_ang": 2.878, "c_ang": 2.878, "alpha": 90.0, "beta": 90.0, "gamma": 90.0}, "bulk_modulus_at_fixed_shape_and_sites_GPa": 177, "atoms": [{"element": "Ni", "neighbours_ang": "8 Ga at 2.492, 6 Ni at 2.878", "bader_charge_e": -0.34}, {"element": "Ga", "neighbours_ang": "8 Ni at 2.492, 6 Ga at 2.878", "bader_charge_e": 0.34}]}, "run_times": ["r²SCAN relaxation of the perfect crystal, in the DFT code (2 atoms): 16 s on 8 vCPUs (AMD EPYC).", "a search of a boundary's structures on the learned potential PET-MAD (40 atoms): 46 s on 16 vCPUs (AMD EPYC).", "r²SCAN relaxation of a fault, with single points of it and of the perfect crystal, in the DFT code (40 atoms): 3,560 s on 16 vCPUs (AMD EPYC 9755)."]}